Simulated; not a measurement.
{"formula": "CrTa2SeS5", "space_group": "Cm", "property": "plasma frequency and Fermi velocity", "method": {"name": "r²SCAN+rVV10", "program": "The DFT code and BoltzTraP2 26.3.1", "known_error": "In our tests on 28 metals, its plasma frequencies missed the measured ones by 13% in the median and were mostly too high, most of all in the magnets Fe and FeSn, at 1.7 and 2.6 times the measured."}, "notes": ["BoltzTraP2 interpolated the bands from 889 irreducible k-points. The sums over the Fermi surface are at 300 K, without spin–orbit coupling. The plasma frequency is Drude's, unscreened. All electrons are taken to have one mean free path λ, which isn't calculated. Correlations that make electrons heavier are left out.", "These are the figures of the magnetic order that is given, and can change much with that order.", "The remaining notes are on the crystal's structure and ground state.", "Without a U, r²SCAN+rVV10 can turn an insulating sulfide or selenide with moments into a metal, as r²SCAN did GaV₄S₈ in our tests, though most such metals had no gap in HSE06 either.", "r²SCAN+rVV10 can give a metal moments that are too large, or that the real one lacks, and can choose the wrong order."], "caution": "The crystal's structure or ground state is in some doubt; see the notes after the results.", "structure": {"cell": {"a": 5.733, "b": 9.892, "c": 6.466, "beta": 106.59}, "sites": [["Cr", "2a", 0, 0, 0], ["Ta", "4b", 0.0068, 0.3314, -0.0002], ["Se", "2a", 0.2432, 0, 0.7288], ["S", "2a", 0.4066, 0, 0.2376], ["S", "4b", 0.2625, 0.3369, 0.7543], ["S", "4b", 0.4198, 0.3364, 0.2457]], "relaxed_in": "r²SCAN+rVV10", "starting_structure": "a calculated one, made by putting other elements into a structure from the Materials Project or the Crystallography Open Database and relaxing it with the learned potential PET-OMat"}, "values": {"plasma_frequency_eV": 1.54, "rms_fermi_velocity_1e5_m_per_s": 2.07, "resistivity_times_mean_free_path_1e-16_ohm_m2": 45.7, "lowest_plasma_frequency_eV": 0.33, "highest_plasma_frequency_eV": 1.89, "resistivity_times_mean_free_path_along_best_axis_1e-16_ohm_m2": 30.3, "resistivity_times_mean_free_path_along_worst_axis_1e-16_ohm_m2": 674, "spin_polarisation_of_current_percent": -100}, "ground_state": {"method": "r²SCAN+rVV10", "program": "dft", "energy_above_hull_meV_per_atom": 72, "magnetic_order": "ferromagnetic", "kind_of_order_is_decided_in_this_method": false}, "notes_on_the_results": {"notes": ["The plasma frequency is 1.89 eV along a, 1.86 along b and 0.33 normal to the ab plane, with a root mean square of 1.54.", "The resistivity times λ is 30.3 × 10⁻¹⁶ Ω m² along a, 32.2 along b and 674 normal to the ab plane, with a harmonic mean of 45.7.", "The mean plasma frequency is 0.00 eV for the majority spin and 1.54 eV for the minority spin, which add in squares. In these sums the two spins have 0.00 and 0.41 states per eV and atom. With one relaxation time, the current's spin polarisation is 100%, in favour of the minority spin.", "The remaining notes are on the crystal's structure and ground state.", "The magnetic order is undecided, since the lowest states are too close to rank with confidence."]}, "run_times": {"this_property": ["r²SCAN+rVV10 single point with band energies, 5 runs (9 atoms, 768 k-points, spin-polarised): from 47 s (bands at 129 k-points) to 85 s (bands at 889 k-points) on 16 vCPUs (AMD EPYC), summing to 5.3 min.", "BoltzTraP2, band interpolation and Boltzmann transport, 3 runs (9 atoms, 3 bands): from 4 s (129 irreducible k-points) to 6 s (889 irreducible k-points) on 4 vCPUs (AMD EPYC), summing to 15 s.", "Together these used 86 vCPU-minutes."]}}